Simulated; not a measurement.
{"formula": "Sr2CrO4", "space_group": "I4/mmm", "property": "dielectric response", "method": {"name": "r²SCAN+U (U = 1 eV on Cr) finite displacements for the vibrations and the Born charges, by forces and Berry phases, and HSE06 perturbation theory for the electronic permittivity, at 0 K, in its magnetic order and averaged over that order's domains", "program": "dft", "known_error": "In our tests of this method on magnetic insulators in which HSE06 gave a value, most of them with a U, the electronic permittivity was typically 5% from the measured one (12 crystals, whose mean errors reached 10%), and the static one typically 7% (15, many measured at room temperature, whose mean errors reached 21%)."}, "notes": ["Perturbation theory here doesn't take r²SCAN with spin, so the electronic permittivity is HSE06's, on the same structure.", "The indices and the reflectance, at normal incidence, hold well below the gap and above the vibrations, and the polarisability is by Clausius and Mossotti's relation. A single permittivity is a mean over directions, and the single index and the reflectance follow from the mean electronic permittivity. The principal indices are listed lowest first, and the birefringence is their spread.", "Tensors have x along a and y in the plane of a and b, and a Born tensor is that of the atom at its site's listed position, with a row for each direction of the field. An element's sites are numbered in the structure's order.", "The listed frequencies are harmonic, at Γ and transverse, with each degenerate set given once. Stability away from Γ wasn't calculated.", "The remaining notes are on the crystal's structure and ground state.", "A real form can lie above another if it is made at high pressure or temperature. DFT can also misrank two forms, as r²SCAN puts rutile above anatase, and hcp Co above bcc.", "r²SCAN+U can choose the wrong magnetic order, or give one to a crystal that really has none."], "caution": "Some of these results are doubtful; see the notes after them.", "structure": {"cell": {"a": 3.838, "c": 12.405}, "sites": [["Sr", "4e", 0, 0, 0.3574], ["Cr", "2a", 0, 0, 0], ["O", "4c", 0, 0.5, 0], ["O", "4e", 0, 0, 0.1553]], "relaxed_in": "r²SCAN+U (U = 1 eV on Cr)", "starting_structure": "a calculated one from the Materials Project"}, "values": {"static_permittivity": 28.1, "electronic_permittivity": 4.73, "ionic_permittivity": 23.4, "refractive_index": 2.17, "principal_refractive_indices": [2.153, 2.185, 2.185], "birefringence": 0.032, "reflectance_below_the_gap": 0.137, "electronic_polarisability_Å3_per_formula_unit": 12.1, "static_permittivity_tensor": [[34.3, 0, 0], [0, 34.3, 0], [0, 0, 15.7]], "electronic_permittivity_tensor": [[4.77, 0, 0], [0, 4.77, 0], [0, 0, 4.64]], "born_charges_e": [{"site": "Sr", "mean": 2.5, "tensor": [[2.39, 0, 0], [0, 2.39, 0], [0, 0, 2.71]]}, {"site": "Cr", "mean": 6.02, "tensor": [[6.72, 0, 0], [0, 6.72, 0], [0, 0, 4.63]]}, {"site": "O1", "mean": -2.84, "tensor": [[-1.69, 0, 0], [0, -5.54, 0], [0, 0, -1.3]]}, {"site": "O2", "mean": -2.67, "tensor": [[-2.14, 0, 0], [0, -2.14, 0], [0, 0, -3.72]]}], "infrared_active_frequencies_cm-1": [177, 220, 230, 343, 396, 488, 530], "permittivity_that_each_adds": [7.3, 1.16, 8.21, 3.25, 2.5, 0.02, 0.95], "other_optical_frequencies_cm-1": [127, 207, 290, 345, 555], "highest_polar_longitudinal_frequency_cm-1": 743}, "ground_state": {"method": "r²SCAN+U", "program": "dft", "energy_above_hull_meV_per_atom": 8, "magnetic_order": "antiferromagnetic"}, "notes_on_the_results": {"notes": ["Of the 23.4 that the ions add to the mean permittivity, 8.21 comes from the vibration at 230 cm⁻¹ (kinetic energy 49% Cr and 49% O), 7.30 from that at 177 cm⁻¹ (48% O, 37% Sr and 15% Cr) and 3.25 from that at 343 cm⁻¹ (82% O and 18% Cr). The polar vibrations' mean frequency, weighted by what each adds and taken over inverse squares, is 226 cm⁻¹.", "The lowest optical vibration's kinetic energy is 100% Sr, and the highest one's 99% O.", "Where the gap without exact exchange is narrow or closed, as it is here, HSE06's electronic permittivity can be far off.", "The structure's symmetry forbids piezoelectricity.", "For comparison, the crystal was relaxed again and calculated wholly in PBEsol, with a U of 2.8 eV on Cr. Its volume there is 2.0% smaller, and its space group is Cmce. That gives a mean electronic permittivity of 6.05 and a static one of 26.1, with the lowest vibration at 122 cm⁻¹. That relaxation, and any run in PBEsol with phonons or Berry phases, count in this record's times, but not in its values.", "The remaining notes are on the crystal's structure and ground state.", "The crystal lies 8 meV per atom above another structure of this formula, a measured one (COD 1539958) in space group Pna2_1.", "In our tests on oxides of tetravalent or pentavalent Cr, so narrow a gap in r²SCAN with a U was typically a quarter of HSE06's. So it may be several times too narrow, though the only one that we could set against measurement was too wide."]}, "run_times": {"this_property": ["r²SCAN+U finite-difference Γ-point phonons with their ground state (14 atoms, 200 k-points, spin-polarised): 13 min on 16 vCPUs (AMD EPYC).", "r²SCAN+U single point with Berry-phase polarisation, 11 runs (14 atoms, 7×7×7 k-mesh, spin-polarised): 37 s to 6.0 min each on 16 vCPUs (AMD EPYC), summing to 22 min.", "HSE06 single point (14 atoms, 48 k-points, spin-polarised): 2.7 min on 16 vCPUs (AMD EPYC).", "HSE06 DFPT permittivity and Born charges with their ground state (14 atoms, 48 k-points, spin-polarised): 13 min on 32 vCPUs (AMD EPYC).", "PBEsol+U single point, 6 runs (14 atoms, spin-polarised): from 8 s to 18 s (both of those: 75 k-points) on 4 vCPUs (AMD EPYC), summing to 71 s.", "PBEsol+U single point (14 atoms, 256 k-points, spin-polarised): 13 s on 16 vCPUs (AMD EPYC).", "PBEsol+U search for the lowest filling of the orbitals, 3 runs (14 atoms, 3×3×3 k-mesh, spin-polarised, light settings): 8 s to 2.5 min each on 4 vCPUs (AMD EPYC), summing to 3.2 min.", "PBEsol+U relaxation, 4 runs (14 atoms, spin-polarised): from 10 s (120 k-points, 2 steps) to 16 s (120 k-points, 6 steps) on 16 vCPUs (AMD EPYC), summing to 55 s.", "PBEsol+U single point with band energies, 2 runs (14 atoms, 200 k-points, spin-polarised): 22 s (bands at 200 k-points) and 29 s (bands at 58 k-points) on 16 vCPUs (AMD EPYC).", "PBEsol+U DFPT Γ-point phonons, permittivity and Born charges with their ground state (14 atoms, 200 k-points, 800-point k-mesh for the field's response in a reduced basis, spin-polarised): 29 min on 16 vCPUs (AMD EPYC).", "Together these used 26 vCPU-hours."]}}